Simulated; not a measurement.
{"formula": "Mg2FeF6", "space_group": "P4_2/mnm", "property": "electronic permittivity and Born charges", "method": {"name": "HSE06 perturbation theory, with the ions held, on the structure from r²SCAN+U (U = 2.5 eV on Fe), in its magnetic order", "program": "dft", "known_error": "In our tests of HSE06 on 15 magnetic insulators, beside four in which it gave no value or didn't finish, the electronic permittivity was typically 6% from the measured one, and no crystal's mean error was much over 10%, except in two compounds of Eu, whose values were 20 and 51% too high."}, "notes": ["The indices and the reflectance, at normal incidence, hold well below the gap and above the vibrations, and the polarisability is by Clausius and Mossotti's relation. A single permittivity is a mean over directions, and the single index and the reflectance follow from the mean electronic permittivity. The principal indices are listed lowest first, and the birefringence is their spread.", "Tensors have x along a and y in the plane of a and b, and a Born tensor is that of the atom at its site's listed position, with a row for each direction of the field. An element's sites are numbered in the structure's order.", "The structure's stability wasn't tested in HSE06.", "The remaining notes are on the crystal's structure and ground state.", "In our tests on five chlorides and bromides, the gap in r²SCAN with a U was up to 1.5 eV too narrow. We have tested no fluoride, whose gap may be several eV too narrow.", "r²SCAN+U can choose the wrong magnetic order, or give one to a crystal that really has none."], "caution": "The crystal's structure or ground state is in some doubt; see the notes after the results.", "structure": {"cell": {"a": 4.662, "c": 9.37}, "sites": [["Mg", "4e", 0, 0, 0.3323], ["Fe", "2a", 0, 0, 0], ["F", "4f", 0.3075, 0.3075, 0], ["F", "8j", 0.2988, 0.2988, 0.326]], "relaxed_in": "r²SCAN+U (U = 2.5 eV on Fe)", "starting_structure": "a calculated one from the Alexandria database"}, "values": {"electronic_permittivity": 2.07, "refractive_index": 1.44, "principal_refractive_indices": [1.432, 1.432, 1.448], "birefringence": 0.016, "reflectance_below_the_gap": 0.032, "electronic_polarisability_Å3_per_formula_unit": 6.37, "electronic_permittivity_tensor": [[2.05, 0, 0], [0, 2.05, 0], [0, 0, 2.1]], "born_charges_e": [{"site": "Mg", "mean": 2.07, "tensor": [[2.04, 0.07, 0], [0.07, 2.04, 0], [0, 0, 2.14]]}, {"site": "Fe", "mean": 2.2, "tensor": [[2.16, 0.23, 0], [0.23, 2.16, 0], [0, 0, 2.28]]}, {"site": "F1", "mean": -1.08, "tensor": [[-1.11, -0.36, 0], [-0.36, -1.11, 0], [0, 0, -1.0]]}, {"site": "F2", "mean": -1.05, "tensor": [[-1.0, -0.23, -0.1], [-0.23, -1.0, -0.1], [-0.09, -0.09, -1.14]]}]}, "ground_state": {"method": "r²SCAN+U", "program": "dft", "energy_above_hull_meV_per_atom": 6, "magnetic_order": "ferromagnetic", "kind_of_order_is_decided_in_this_method": false}, "notes_on_the_results": {"notes": ["The remaining notes are on the crystal's structure and ground state.", "The magnetic order is undecided, since the lowest states are too close to rank with confidence."]}, "run_times": {"this_property": ["HSE06 single point (18 atoms, 16 k-points, spin-polarised): 55 s on 16 vCPUs (AMD EPYC).", "HSE06 DFPT permittivity and Born charges with their ground state (18 atoms, 16 k-points, further k-points of its own for the field's response, spin-polarised): 2.0 min on 16 vCPUs (AMD EPYC).", "Together these used 47 vCPU-minutes."]}}